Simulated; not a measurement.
{"formula": "K4YAc3O8", "space_group": "R-3m", "property": "Bader charges", "method": {"name": "r²SCAN, with Bader's analysis of the density", "program": "our DFT code", "known_error": "In our tests on over 100 crystals, our DFT code's and VASP's mean charges of an element differed by 0.01 e in the median, and by about 0.3 e at most, in perchlorates, where our DFT code's match a calculation with all the electrons."}, "notes": ["A Bader charge is not an oxidation state: in a salt it's usually smaller, and in an alloy it also counts how the atoms share the space.", "Our own script averages the atoms' charges, and gives any maximum of the density on a bond between two like atoms of a non-metal or metalloid to those atoms.", "The values leave out spin–orbit coupling.", "The remaining notes are on the crystal's structure and ground state.", "The gap in r²SCAN is typically 20 to 30% too narrow, by our tests.", "With spin–orbit coupling a gap in r²SCAN is usually too narrow, so it needn't be nearer the real one than the gap without."], "structure": {"cell": {"a": 7.511, "c": 18.76}, "sites": [["K", "3a", 0, 0, 0], ["K", "9e", 0.5, 0, 0], ["Y", "3b", 0, 0, 0.5], ["Ac", "9d", 0.5, 0, 0.5], ["O", "6c", 0, 0, 0.2335], ["O", "18h", 0.1568, 0.8432, 0.5641]], "relaxed_in": "r²SCAN", "starting_structure": "a calculated one from the Alexandria database"}, "values": {"mean_charges_e": {"K": 0.81, "Y": 2.18, "Ac": 2.16, "O": -1.49}, "mean_basin_volumes_Å3": {"K": 20.3, "Y": 13.6, "Ac": 22.4, "O": 17.9}}, "ground_state": {"method": "r²SCAN", "program": "our DFT code", "energy_above_hull_meV_per_atom": 30, "magnetic_order": "none"}, "run_times": {"this_property": ["Our DFT code, r²SCAN single point with Bader charges (16 atoms, 5×5×5 k-mesh): 20 s on 4 vCPUs (Intel Xeon)."]}}